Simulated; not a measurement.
{"material": "amorphous Ge₃₂Sb₃₂Se₃₆", "nominal_atomic_percent": {"Ge": 32.0, "Sb": 32.0, "Se": 36.0}, "how_its_cells_were_made": "A learned potential (a NEP) cooled 6 melts of about 100 atoms (starting temperature 1200 K) at 0.7 K/ps, under 0.3 GPa, and another, PET-MAD, annealed them. VASP, in r²SCAN+rVV10 without spin, then relaxed each glass's atoms and volume at 0 K. The melts were cooled under a load, which was chosen to bring six trial glasses near their measured densities. So fast a quench leaves more disorder than a real glass has, and the composition may really crystallise or unmix.", "cell": "Number 1 of 6. One cell's values scatter about the glass's.", "atoms_in_the_cell": {"Ge": 32, "Sb": 32, "Se": 36}, "structure": {"method": "A learned potential's quench, last relaxed in r²SCAN+rVV10 by our DFT code.", "cubic_cell_side_angstrom": 14.06, "positions_angstrom": {"Ge": [[9.82, 13.66, 7.89], [3.12, 2.15, 4.02], [4.91, 1.73, 10.03], [1.74, 5.38, 4.96], [4.88, 10.87, 12.98], [13.22, 13.47, 1.68], [8.53, 8.51, 0.85], [12.06, 10.84, 8.48], [0.31, 7.27, 8.04], [9.42, 0.78, 2.01], [1.81, 10.0, 11.36], [12.71, 8.16, 11.67], [6.68, 8.43, 6.5], [0.94, 13.34, 12.17], [6.53, 5.01, 10.9], [0.89, 6.82, 11.54], [6.52, 7.35, 1.57], [10.36, 13.6, 10.38], [12.42, 6.7, 6.44], [12.84, 14.01, 10.79], [5.47, 7.01, 11.97], [10.98, 10.66, 1.53], [11.7, 12.33, 4.67], [5.39, 8.24, 3.54], [7.45, 0.15, 7.79], [7.78, 5.34, 2.28], [9.11, 1.05, 12.01], [8.44, 3.58, 11.92], [0.69, 10.18, 0.6], [10.75, 1.05, 13.9], [9.81, 6.89, 13.61], [7.59, 12.43, 0.96]], "Sb": [[6.28, 1.17, 1.67], [0.73, 1.3, 4.85], [1.04, 2.26, 7.62], [12.44, 3.16, 13.46], [4.37, 9.93, 7.59], [2.53, 2.48, 0.56], [3.54, 0.27, 2.23], [3.07, 7.33, 7.77], [1.38, 8.07, 5.02], [8.89, 3.15, 4.97], [3.28, 7.8, 10.57], [1.24, 6.38, 1.33], [10.51, 4.8, 10.73], [7.94, 10.35, 9.12], [4.95, 2.35, 6.04], [13.65, 3.96, 4.33], [9.39, 4.35, 0.35], [9.32, 5.01, 8.11], [11.02, 10.17, 6.09], [3.41, 0.67, 7.98], [13.54, 2.5, 10.76], [3.03, 9.4, 3.07], [4.89, 0.37, 12.43], [6.43, 3.4, 3.45], [11.75, 0.52, 6.26], [10.39, 10.84, 10.66], [13.42, 13.19, 8.27], [12.61, 5.62, 2.12], [12.75, 7.89, 3.97], [2.11, 12.0, 8.0], [3.25, 4.73, 2.89], [4.21, 11.25, 4.98]], "Se": [[7.07, 2.16, 9.0], [2.59, 4.35, 7.02], [9.79, 8.75, 2.84], [12.06, 7.66, 14.06], [11.81, 12.96, 13.67], [6.84, 9.9, 4.47], [9.84, 12.55, 3.1], [13.38, 11.34, 3.31], [11.32, 2.3, 9.35], [2.09, 1.51, 12.15], [1.74, 12.31, 5.48], [14.05, 5.52, 9.68], [1.44, 5.08, 13.16], [6.57, 9.1, 12.06], [1.28, 12.65, 0.47], [7.03, 6.06, 8.76], [5.44, 6.63, 5.29], [13.57, 10.41, 12.44], [2.86, 9.38, 13.56], [7.41, 13.42, 12.56], [10.79, 2.16, 3.47], [12.3, 4.31, 6.51], [5.59, 2.62, 13.64], [0.0, 9.53, 8.92], [9.24, 7.1, 11.34], [4.92, 6.31, 0.15], [6.52, 0.22, 5.57], [8.91, 11.52, 6.87], [6.48, 12.56, 9.25], [0.02, 2.03, 1.16], [5.5, 11.21, 1.31], [4.32, 3.97, 10.56], [2.79, 12.27, 11.05], [8.97, 10.6, 13.84], [9.22, 5.62, 4.21], [10.45, 7.36, 7.67]]}}, "density": {"method": "The volume that VASP's r²SCAN+rVV10 gave after the learned potential's quench.", "known_error": "It was about 4% under the measured density in 32 chalcogenide glasses and films.", "g_per_cm3": 5.42}, "thermal_conductivity": {"method": "Calculated by the harmonic theory of Allen and Feldman, in r²SCAN+rVV10 without spin, by our plane-wave PAW DFT code. That relaxed the cell's atoms again at its volume, to 0.003 eV/Å, and found its force constants by perturbation theory, at 300 eV and Γ. They were interpolated to 4×4×4 wavevectors. The long-ranged forces of the Born charges are left out in this cell, where the filled and empty levels at that k-point, which may be a defect's, lie within 0.5 eV, and the levels there are smeared by 0.05 eV. A mode's diffusivity sums its couplings to the others by the heat flux, and we gave that sum's delta function a Gaussian's standard deviation of 0.37 meV, which is four spacings of the lower half of the modes. The modes have Bose–Einstein statistics, and the structure is frozen at every temperature. Anharmonicity, the long free paths of sound waves, any electrons' heat and a film's interfaces are left out.", "known_error": "It usually reads low, and it failed its check on changes. For about 35 chalcogenide glasses and films at room temperature, it gave a median of about 0.75 of the measured value, and 0.6 to 1.15 for eight in ten. Most bulk selenides read about 0.7, as did Ge₂Sb₂Te₅, the best-measured film, while one laboratory's films and two Te-rich glasses mostly read high. It followed the changes among bulk Ge–Ga–Se glasses, but among like tellurides it did worse than assuming none. Other temperatures are unchecked, and many such glasses soften or crystallise below 600 K.", "at_300_k_w_per_m_k": 0.18, "along_x_y_and_z_at_300_k_w_per_m_k": [0.182, 0.171, 0.188], "by_temperature_w_per_m_k": {"100 K": 0.164, "150 K": 0.174, "200 K": 0.178, "250 K": 0.179, "300 K": 0.18, "400 K": 0.181, "500 K": 0.182, "600 K": 0.182}}, "run_times": ["r²SCAN+rVV10 relaxation, perturbation theory and Allen–Feldman sums in our DFT code (100 atoms): 958 s on 16 vCPUs (AMD EPYC)."]}